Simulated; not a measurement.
{"title": "A matched pair for the selective deposition of Mo: MoF₆, with no inhibitor, on Mo(110) and on bare HfO₂", "precursor": "MoF₆ [molybdenum hexafluoride]", "co-reactant": "H₂ [hydrogen]", "series": ["Selective deposition: each precursor, with no inhibitor, on two surfaces. The first is bare Mo(110), and the second is bare amorphous HfO₂", "Selective deposition: MoF₆ [molybdenum hexafluoride], with no inhibitor, on two surfaces. The first is bare Mo(110), and the second is each member in turn"], "method": "Plane-wave PAW DFT, on periodic slabs. Learned potentials quenched any glass and proposed the poses and paths, and r²SCAN+rVV10 refined the lowest, so it gives the structures, bond lengths and charges. The other functionals' energies are single points on those structures, with hybrids only where the slab has a gap. A lower pose or path may exist, and only a few sorts of first reaction were searched.", "known_errors": "Such calculations failed our test of whether they predict a measured selectivity. A kinetic rule, which we fixed beforehand, turned their energies into a call of growth on one surface, on the other, or with no selectivity. It was right for 22 of 50 published cases (44%), where always saying “no selectivity” is right for 25. Of the 25 selective cases it got 6 and had 3 backwards, and it called 9 of the other 25 selective. Where all the functionals agreed it was right for 19 of 38. On 24 further cases it got 11, as does that same guess. This tests the slabs, the energies and that rule together, and says nothing of any one energy's accuracy. The simpler comparisons of rates that are given here weren't tested themselves, and neither they nor the methods' agreement should be read as a forecast of whether or where a film grows. Each surface is one small, ideal patch, which is taken to stay as it is. A rate is that of the most reactive site that was found, however scarce, so a face with few such sites can seem as reactive as one with many. Steps, grain boundaries, dirt, later reactions, the precursor's decomposition in the gas and the growth of nuclei are left out, so a ratio of first steps' rates isn't a film's selectivity. This method's transition states missed our check against measurements: r²SCAN+rVV10 put 18 of 19, mostly of small molecules on silicon and metals, lower against the gas than experiments do, and was off by 0.38 eV on average (76% of their mean size, or 3.7 decades in a rate at 250 °C), and rev-vdW-DF2 by 0.30 eV (59%). A second check judged r²SCAN+rVV10's mean errors by pass marks that we fixed beforehand. Its measurements are mostly of small molecules, and its desorptions mostly of weakly bound ones, near 200 K. The 55 free-energy barriers to desorption from metals were 22% off, mostly too high, which passes, but is no better than guessing one value for all (rev-vdW-DF2 was 30% off, mostly too low, and misses). Without Au and Ag r²SCAN+rVV10's error is 32%, which would miss. The 31 on bare oxides and graphite were 18% off, which passes (rev-vdW-DF2 was 29% off, and misses). The 20 prefactors of desorption were 1.5 decades off, mostly too high, which only just passes, but is no better than guessing one value for all. The 16 free-energy barriers to a first reaction on metals were 26% off, mostly too low, which misses (rev-vdW-DF2 was 26% off, mostly too low, and misses). The 14 free-energy barriers to a layer's decomposition on metals were 51% off, mostly too high, which misses, and is no better than guessing one value for all (rev-vdW-DF2 was 50% off, and misses). The worst was four times too high, in a perfect layer that left its fragments no free site, and 3 more layers gave no value. The 10 chances that a precursor reacts at a collision were 4.2 decades off, too high in 8, which misses, and is no better than guessing one value for all (rev-vdW-DF2 was 4.0 decades off, too high in 8, and misses). About half of those references are our estimates from the dose that saturates a face, whereas the calculation is for its best site. The 12 chances that H₂ or CH₄ reacts at a collision with a metal were 1.6 decades off, too high in 12, which passes (rev-vdW-DF2 was 1.0 decades off, too high in 10, and passes). The 43 full layers' densities were 27% off, which misses. On metals the outcome was right for 42 of 43 molecules that react on heating, and 18 of 27 that leave whole, which misses. Another 5 of its slowest cases hadn't ended. No rate was checked for a precursor of Mo, Ru or Hf, on a native oxide, or for any precursor on a layer.", "definitions": "Energies are electronic ones, in eV, with no zero-point term. A binding energy, a top and a reaction energy count from the surface and the molecule apart, and are negative where they lie lower. A reaction's top is its highest saddle, or what stands in for one, and its products may lie higher still. Its barrier is that top above the whole molecule's bound state, as it's given. No barrier was searched between that state and the gas or a path's start, so the desorption barrier is taken as the binding's size. A reaction's values are those of the site where its path was followed, and its product may lie lower at another. A table of the fastest reaction's rates takes each method's own fastest at each temperature. A star marks what is bound to the surface, and ·H a molecule or ligand that has taken up a hydrogen.", "rates": {"about": "Rates are by transition-state theory, from each named method's energies on r²SCAN+rVV10's structures, with a value for each temperature. The spread is the range of the methods' logarithms. rev-vdW-DF2 and optB88-vdW are close kin, so their agreement shows little. Gases are ideal, with their translation, rigid rotation, symmetry number and spin. Calculated vibrations are r²SCAN+rVV10's harmonic ones, of the whole molecule and of the surface's light atoms that it engages. A small imaginary one counts as real, and any under 50 cm⁻¹ is raised to that. Estimated vibrations come from a rule of ours, which turns a gas's rigid motions into soft vibrations and is fitted to calculated ones, so their prefactors are only typical ones. On 919 calculated states, most of them outside that fit, it misses the free energy's thermal part by 12% on average (about 13-fold in a rate at 280 °C), and by far more with bulky ligands, so it's shifted to match a like calculated state where there is one. Every site is taken to cover 0.2 nm², to match the calculated one, to ignore its neighbours and to trap each molecule that strikes it while it's empty. Desorption follows from that by detailed balance. “At once” marks a constant over kT/h, about 10¹³ s⁻¹, where this theory fails and no spread is given. A reaction's rate is how fast an unreacted site is converted for good, if that were its only reaction. A product can fall back until its by-product leaves, or until a further step uses it up, which is assumed to take a second. Only the time that a site spends unreacted is counted, so a rate can exceed that step's. A reaction with no barrier, whose product lies below the bound molecule, is taken straight from the gas, with no wait as that molecule, so its rate is an upper limit. An H atom that splits off an arriving molecule on a metal is assumed not to return. The rate includes the wait for a molecule, so it can't exceed the collisions, and methods that all reach that limit may still differ on the barrier. Tunnelling, other conformers and a weakly bound molecule's free gliding are left out, so the spread isn't the whole error. These are single steps on an ideal face, and not rates of growth.", "celsius": [250, 400, 550], "pressures_Pa": {"precursor": 10, "co-reactant": 100}}, "surfaces": {"Mo(110)": {"is": "bare Mo(110)", "work_function_eV": {"r²SCAN+rVV10": 4.74}}, "bare HfO₂": {"is": "bare amorphous HfO₂", "note": "This is one patch of 1.2 nm² of one glass, whose sites differ from each other and from other patches'.", "slab's_band_edges_from_the_vacuum_eV": {"r²SCAN+rVV10": {"highest_filled": -7.09, "lowest_empty": -2.8}, "HSE06-D3(BJ)": {"highest_filled": -7.79, "lowest_empty": -2.43}}}}, "precursor_on_the_clean_surfaces": {"Mo(110)": {"cell": "1.12 nm², 64 atoms before the gas, 3×3 k-points and 570 eV", "whole_molecule": {"held_by": "4 bonds between its F and the face's Mo and 2 bonds between its Mo and the face's Mo", "shortest_distances_Å": {"its F to the face's Mo": 2.07, "its Mo to the face's Mo": 3.21}, "its_most_stretched_bond": "Mo–F, by 13%", "bader_charge_of_the_bound_molecule_e": -1.64, "binding_energy_eV": {"r²SCAN+rVV10": -3.39, "rev-vdW-DF2": -2.59, "optB88-vdW": -2.79, "spread": "0.80 eV (24%)"}, "vibrations": "calculated", "desorption": {"log10_prefactor_per_second_at_400_C": 15.7, "log10_rate_constant_per_second": {"r²SCAN+rVV10": [-15.9, -8.8, -4.3], "rev-vdW-DF2": [-8.1, -2.8, 0.6], "optB88-vdW": [-10.0, -4.3, -0.7], "spread": [7.8, 6.0, 4.9]}}}, "fastest_reaction_by_r²SCAN+rVV10_at_400_C": {"equation": "MoF₆ → MoF₄* + F* + F*", "doubts": ["Some of these results are doubtful; see the notes after them."], "sort": "a reaction in which its Mo–F bond parts", "bader_charge_of_the_gas's_atoms_at_its_end_e": -3.02, "reaction_energy_eV": {"r²SCAN+rVV10": -6.16, "rev-vdW-DF2": -5.26, "optB88-vdW": -5.4, "spread": "0.90 eV (15%)"}, "vibrations": "calculated", "notes_on_the_results": {"doubts": ["No barrier was found on the path to its product, so its rate is an upper limit.", "Its reaction energy is that of a lower form of the product, to which no way was calculated."]}}, "log10_rate_of_the_fastest_reaction_per_site_per_second": {"r²SCAN+rVV10": [4.2, 4.1, 4.1], "rev-vdW-DF2": [4.2, 4.1, 4.1], "optB88-vdW": [4.2, 4.1, 4.1], "spread": [0.0, 0.0, 0.0]}, "other_reactions": [{"equation": "MoF₆ → MoF₄* + F* + F*, in which further bonds part too", "doubts": ["Some of these results are doubtful; see the notes after them."], "r²SCAN+rVV10": {"top_eV": -3.38, "reaction_energy_eV": -6.08}, "notes_on_the_results": {"doubts": ["Bonds other than its own changed too, and the energies include that.", "Its reaction energy is that of a lower form of the product, to which no way was calculated."]}}]}, "bare HfO₂": {"cell": "1.19 nm², 93 atoms before the gas, 1×1 k-points and 570 eV", "doubts": ["Some of these results are doubtful; see the notes after them."], "whole_molecule": {"held_by": "1 bond between its Mo and the face's O and 4 bonds between its F and the face's Hf", "shortest_distances_Å": {"its Mo to the face's O": 1.72, "its F to the face's Hf": 2.14}, "its_most_stretched_bond": "Mo–F, by 17%", "bader_charge_of_the_bound_molecule_e": -0.74, "binding_energy_eV": {"r²SCAN+rVV10": -3.09, "rev-vdW-DF2": -2.43, "optB88-vdW": -2.63, "HSE06-D3(BJ)": -3.0, "ωB97M-V": -3.12, "spread": "0.69 eV (22%)"}, "vibrations": "calculated", "desorption": {"log10_prefactor_per_second_at_400_C": 17.4, "log10_rate_constant_per_second": {"r²SCAN+rVV10": [-11.0, -4.7, -0.7], "rev-vdW-DF2": [-4.7, 0.3, 3.4], "optB88-vdW": [-6.6, -1.2, 2.2], "HSE06-D3(BJ)": [-10.2, -4.0, -0.1], "ωB97M-V": [-11.3, -4.9, -0.8], "spread": [6.6, 5.2, 4.2]}}}, "fastest_reaction_by_r²SCAN+rVV10_at_400_C": {"equation": "MoF₆ → MoF₅* + F* (one of its paths)", "doubts": ["Some of these results are doubtful; see the notes after them."], "sort": "a reaction in which its Mo–F bond parts", "bader_charge_of_the_gas's_atoms_at_its_end_e": -0.68, "reaction_energy_eV": {"r²SCAN+rVV10": -3.57, "rev-vdW-DF2": -3.02, "optB88-vdW": -3.18, "HSE06-D3(BJ)": -3.59, "spread": "0.57 eV (16%)"}, "vibrations": "calculated", "notes_on_the_results": {"doubts": ["No barrier was found on the path to its product, so its rate is an upper limit.", "Its path starts from a shallow minimum 2.20 eV above the bound molecule in r²SCAN+rVV10, so a molecule that has settled needs at least that much.", "Its reaction energy is that of a lower form of the product, to which no way was calculated."]}}, "log10_rate_of_the_fastest_reaction_per_site_per_second": {"r²SCAN+rVV10": [4.2, 4.1, 4.1], "rev-vdW-DF2": [4.2, 4.1, 4.1], "optB88-vdW": [4.2, 4.1, 4.1], "HSE06-D3(BJ)": [4.2, 4.1, 4.1], "spread": [0.0, 0.0, 0.0]}, "other_reactions": [{"equation": "MoF₆ → MoF₅* + F* (one of its paths)", "doubts": ["Some of these results are doubtful; see the notes after them."], "r²SCAN+rVV10": {"top_eV": -2.95, "reaction_energy_eV": -3.32}, "notes_on_the_results": {"doubts": ["At 400 °C its product mostly falls back.", "One of its bonds parts where no saddle was located, so its saddle is that of another stage."]}}, {"equation": "MoF₆ → MoF₅* + F* (one of its paths)", "doubts": ["Some of these results are doubtful; see the notes after them."], "r²SCAN+rVV10": {"top_eV": -2.36, "reaction_energy_eV": -3.58}, "notes_on_the_results": {"doubts": ["Its saddle is DFT's version of a proposed path's top, and wasn't joined to the reactants and the product, so a higher one may lie on the way."]}}], "notes_on_the_results": {"doubts": ["The face has rearranged under the bound molecule, in that 3 of its Hf–O bonds parted. The binding includes that, and no barrier to it was searched for.", "The search for poses also met a reacted state (MoF₆ → MoF₅(O)* + F*, with what it took from the face in brackets) at about -3.9 eV in r²SCAN+rVV10, below the bound molecule and every product on the surface that is given. No path to it is given, so the molecule may be held more firmly than these values and rates suggest.", "D3's coefficients for Mo switch near these structures, by a step of about 0.09 eV for each such atom, so HSE06-D3(BJ)'s values are less sure."]}}}, "co_reactant_on_the_clean_surface": {"Mo(110)": {"cell": "1.12 nm², 64 atoms before the gas, 3×3 k-points and 510 eV", "whole_molecule": {"held_by": "2 bonds between its H and the face's Mo", "shortest_distances_Å": {"its H to the face's Mo": 1.88}, "its_most_stretched_bond": "H–H, by 17%", "bader_charge_of_the_bound_molecule_e": -0.17, "binding_energy_eV": {"r²SCAN+rVV10": -0.5, "rev-vdW-DF2": -0.4, "optB88-vdW": -0.35, "spread": "0.15 eV (30%)"}, "vibrations": "calculated", "desorption": {"log10_prefactor_per_second_at_400_C": 14.4, "log10_rate_constant_per_second": {"r²SCAN+rVV10": [10.2, 11.2, 11.7], "rev-vdW-DF2": [11.1, 11.9, 12.3], "optB88-vdW": [11.6, 12.3, 12.6], "spread": [1.4, 1.1, 0.9]}}}, "fastest_reaction_by_r²SCAN+rVV10_at_400_C": {"equation": "H₂ → H* + H*", "doubts": ["Some of these results are doubtful; see the notes after them."], "sort": "scission of its H–H bond", "lengths_at_its_top_Å": {"H–H, parting": 1.06}, "bader_charge_of_the_gas's_atoms_at_its_end_e": -0.98, "barrier_eV": {"r²SCAN+rVV10": 0.05, "rev-vdW-DF2": 0.07, "optB88-vdW": 0.08, "spread": "0.03 eV"}, "top_eV": {"r²SCAN+rVV10": -0.45, "rev-vdW-DF2": -0.34, "optB88-vdW": -0.27, "spread": "0.18 eV (40%)"}, "reaction_energy_eV": {"r²SCAN+rVV10": -1.62, "rev-vdW-DF2": -1.41, "optB88-vdW": -1.33, "spread": "0.29 eV (18%)"}, "vibrations": "calculated", "log10_prefactor_per_second_at_400_C": 13.0, "notes_on_the_results": {"doubts": ["By r²SCAN+rVV10 at 400 °C its H could return within a second, so its rate holds only if that H is carried off."]}}, "log10_rate_of_the_fastest_reaction_per_site_per_second": {"r²SCAN+rVV10": [6.2, 6.2, 6.1], "rev-vdW-DF2": [6.2, 6.1, 6.0], "optB88-vdW": [6.2, 6.0, 5.9], "spread": [0.0, 0.2, 0.2]}}}, "comparison": {"about": "These are calculated steps on ideal slabs, and no forecast of whether or where a film grows, even where the methods agree. A rule that we built on such steps called 22 of 50 published cases of selective deposition rightly (44%), where always saying “no selectivity” gets 25. What follows comes from the same states as the rates above. The precursor's uptake is how often an empty site gains it for at least a second. Where the bound molecule stays that long, every collision is assumed to count, less any that a calculated saddle before that state turns back. Otherwise it's the collisions times the chance of its likeliest reaction that leaves its central atom there. It has a range where a product can fall back or carry that atom off, or where the whole molecule, if it ignored its neighbours, would fill most sites but leaves within a second, as the further step that uses that state up takes a second or no time. Where r²SCAN+rVV10 has a by-product leave within that second, its calculated exit is the further step, and gives no range.", "log10_of_the_precursor's_uptake_on_Mo(110)_over_that_on_bare HfO₂": {"r²SCAN+rVV10": [0.0, 0.0, 0.0], "rev-vdW-DF2": [0.0, 0.0, 0.0], "optB88-vdW": [0.0, 0.0, 0.0], "spread": [0.0, 0.0, 0.0]}, "at_400_C": "By r²SCAN+rVV10, on Mo(110) the precursor binds by 3.4 eV and stays, and is assumed to be taken up at every collision, which is an upper limit, as any barrier on its way in is left out. On bare HfO₂ the precursor binds by 3.1 eV and stays, and is assumed to be taken up at every collision, which is an upper limit, as any barrier on its way in is left out. On bare HfO₂ the face has to rearrange to reach its bound state. Its calculated uptake is within tenfold on the two by all 3 methods. It's over 1 s⁻¹ on both by all 3 methods."}, "run_times": {"about": "Measured hours of all the calculations that this pair draws on, most of which other records share. A card is a GPU.", "programs": ["dft", "dft", "PET-MAD-S 1.6.0", "simple-dftd3 1.7"], "r²SCAN+rVV10": {"core_hours": 1056.4}, "rev-vdW-DF2": {"core_hours": 43.51}, "optB88-vdW": {"core_hours": 57.13}, "HSE06-D3(BJ)": {"core_hours": 43.96}, "ωB97M-V": {"core_hours": 60.97}, "searches, and other runs": {"core_hours": 78.96, "card_hours": 0.07}}}